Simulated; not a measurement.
{"formula": "Sr10Cu5W4MoO30", "space_group": "I4/m", "property": "relaxed structure and formation energy", "method": {"name": "r²SCAN+U (U = 3 eV on Cu, 3 eV on W and 2.7 eV on Mo)", "program": "dft", "known_error": "On oxides, oxysalts and halides of mono- and divalent Cu in our tests, each left out of the fit of its elements' energies, it missed measured formation enthalpies by 0.02 eV per atom on average. Its competing phases and elements may have used any of our builds. Put on one zero, their energies agreed within 0.13 meV per atom in nine of ten, but about one magnetic run in fifty ended in another state."}, "notes": ["A learned potential took the relaxation's first steps, and DFT finished it. No distortion of lower symmetry was looked for, except any that an order of spins or orbitals brings, so the crystal may be unstable against one.", "The values with spin–orbit coupling rest on a further run, with no atom moved and the spins started along c. All the others leave it out.", "The hull is built from a list of measured and predicted phases of these elements, in the same method. Most of those were relaxed by a learned potential and then loosely by DFT, which in a few left the potential's cell as it was.", "The energies of the metals with a U, and of O₂, F₂ and Cl₂, each have a shift that is fitted to measured formation enthalpies.", "A label such as Sr1 counts that element's sites, in the structure's order.", "Our list of phases has no other structure of this formula, so none was compared.", "The relaxed crystal is itself among the listed phases, one from the Materials Project.", "The formation energy isn't corrected for spin–orbit coupling.", "In our tests on ten oxides and oxychlorides of divalent Cu, the gap in r²SCAN with a U missed measured ones by 0.4 eV on average, and was from 1.0 too narrow to 0.4 too wide.", "r²SCAN+U can choose the wrong magnetic order, or give one to a crystal that really has none."], "caution": "Some of these results are doubtful; see the notes after them.", "structure": {"cell": {"a": 5.406, "c": 42.507}, "sites": [["Sr", "4d", 0, 0.5, 0.25], ["Sr", "8g", 0, 0.5, 0.0497], ["Sr", "8g", 0, 0.5, 0.1499], ["Cu", "2a", 0, 0, 0], ["Cu", "4e", 0, 0, 0.1999], ["Cu", "4e", 0, 0, 0.4002], ["W", "4e", 0, 0, 0.0998], ["W", "4e", 0, 0, 0.3001], ["Mo", "2b", 0, 0, 0.5], ["O", "4e", 0, 0, 0.0547], ["O", "4e", 0, 0, 0.145], ["O", "4e", 0, 0, 0.2549], ["O", "4e", 0, 0, 0.3452], ["O", "4e", 0, 0, 0.455], ["O", "8h", 0.2081, 0.2997, 0], ["O", "16i", 0.1989, 0.7067, 0.0998], ["O", "16i", 0.199, 0.7068, 0.3001]], "relaxed_in": "r²SCAN+U (U = 3 eV on Cu, 3 eV on W and 2.7 eV on Mo)", "before_relaxation": {"source": "a calculated one from the Materials Project", "space_group": "I4/m", "cell": {"a": 5.513, "c": 42.511}, "sites": [["Sr", "4d", 0, 0.5, 0.25], ["Sr", "8g", 0, 0.5, 0.0497], ["Sr", "8g", 0, 0.5, 0.15], ["Cu", "2a", 0, 0, 0], ["Cu", "4e", 0, 0, 0.2], ["Cu", "4e", 0, 0, 0.4001], ["W", "4e", 0, 0, 0.1], ["W", "4e", 0, 0, 0.3], ["Mo", "2b", 0, 0, 0.5], ["O", "4e", 0, 0, 0.054], ["O", "4e", 0, 0, 0.1459], ["O", "4e", 0, 0, 0.254], ["O", "4e", 0, 0, 0.346], ["O", "4e", 0, 0, 0.4541], ["O", "8h", 0.2097, 0.2978, 0], ["O", "16i", 0.202, 0.7092, 0.1], ["O", "16i", 0.2021, 0.7092, 0.3]]}}, "values": {"formation_energy_eV_per_atom": -2.475, "energy_above_hull_meV_per_atom": 15, "band_gap_eV": 1.82, "density_g_per_cm3": 6.7, "volume_Å3_per_atom": 12.42, "magnetic_order": "antiferromagnetic", "kind_of_order_is_decided_in_this_method": true, "net_moment_μB_per_formula_unit": 0.0, "band_gap_with_spin_orbit_eV": 1.82, "dimensions_of_bonding": 3, "is_polar": false, "nearest_neighbours_Å": {"Mo–O": 1.91, "W–O": 1.92, "Cu–O": 1.97, "Sr–O": 2.63}, "neighbours": {"Sr1, Sr2 and Sr3": "12 O (8 at 2.63 to 2.71 and 4 at 3.09 to 3.12 Å) [distorted SrO₁₂ cuboctahedron]", "Cu1, Cu2 and Cu3": "6 O (4 at 1.97 and 2 at 2.32 to 2.34 Å) [CuO₆ octahedron, uneven bonds]", "W1 and W2": "6 O at 1.92 Å [WO₆ octahedron]", "Mo": "6 O at 1.91 Å [MoO₆ octahedron]", "O1, O2, O3 and O4": "1 W at 1.92 Å, 1 Cu at 2.32 to 2.34 Å (W–O–Cu 180°) and 4 Sr at 2.71 Å", "O5": "1 Mo at 1.91 Å, 1 Cu at 2.33 Å (Mo–O–Cu 180°) and 4 Sr at 2.71 Å", "O6": "1 Mo at 1.91 Å, 1 Cu at 1.97 Å (Mo–O–Cu 159°) and 4 Sr (2 at 2.63 and 2 at 3.09 Å)", "O7 and O8": "1 W at 1.92 Å, 1 Cu at 1.97 Å (W–O–Cu 159°) and 4 Sr (2 at 2.63 to 2.64 and 2 at 3.11 to 3.12 Å)"}, "shortest_distances_of_other_pairs_Å": {"Sr–Cu": 3.43, "Sr–Mo": 3.43, "Sr–W": 3.44, "Sr–Sr": 3.82, "Cu–W": 3.82, "Cu–Mo": 3.82}, "lowest_mixture_of_other_formulas": [{"formula": "Sr7W4O19", "space_group": "C2/m", "share_of_atoms": 0.36, "formation_energy_eV_per_atom": -2.918, "structure_is_from": "the Materials Project"}, {"formula": "Sr3WO6", "space_group": "Cc", "share_of_atoms": 0.32, "formation_energy_eV_per_atom": -2.989, "structure_is_from": "the Materials Project"}, {"formula": "CuO", "space_group": "C2/c", "share_of_atoms": 0.2, "formation_energy_eV_per_atom": -0.813, "structure_is_from": "the Materials Project"}, {"formula": "SrMoO4", "space_group": "I4_1/a", "share_of_atoms": 0.12, "formation_energy_eV_per_atom": -2.678, "structure_is_from": "the Materials Project"}], "energy_above_that_mixture_meV_per_atom": 15}, "notes_on_the_results": {"notes": ["Through their 12 O, Sr1 and Sr3 each share faces with 6 Sr, 4 Cu and 4 W, and corners with 12 Sr. Through its 12 O, Sr2 shares faces with 6 Sr, 4 Cu, 2 W and 2 Mo, and corners with 12 Sr. Through its 6 O, Cu1 shares faces with 8 Sr, and corners with 2 W and 4 Mo. Through its 6 O, Cu2 shares faces with 8 Sr, and corners with 6 W. Through its 6 O, Cu3 shares faces with 8 Sr, and corners with 5 W and 1 Mo. Through its 6 O, each W shares faces with 8 Sr, and corners with 6 Cu. Through its 6 O, Mo shares faces with 8 Sr, and corners with 6 Cu.", "The formation energy is relative to fcc Sr (ferromagnetic in r²SCAN, unlike the real metal; the moments lower that metal by about 8 meV per Sr atom), Cu's fitted energy, W's fitted energy, Mo's fitted energy and O₂'s fitted energy.", "Occupations of the d shells' natural orbitals, out of 1 for each spin, with U = 3 eV on Cu and 2.7 eV on Mo and 3 eV on W: Cu1, majority 1.00 × 2, 0.99 × 2, 0.98 and minority 0.99 × 4, 0.31; Cu2, majority 1.00 × 2, 0.99 × 3 and minority 1.00 × 2, 0.99 × 2, 0.30; Cu3, majority 1.00 × 2, 0.99 × 3 and minority 1.00 × 2, 0.99 × 2, 0.30; W1, 0.40, 0.39, 0.35 × 3 in both spins. Other sites are left out.", "The electrons with a U may settle in several states, and this is the lowest that a search found in this cell.", "Whether the band gap is direct is left open, since the calculated cell, of 100 atoms, is nearly 10 copies of a smaller one, whose bands it folds together."]}, "run_times": {"relaxation_and_ground_state": ["The learned potential PET-MAD, first guess at the structure, which DFT may not use (50 atoms): 18 s on 4 vCPUs (AMD EPYC).", "r²SCAN+U single point, 26 runs: from 11 s (50 atoms, 25 k-points, light settings) to 3.6 min (100 atoms, 100 k-points, spin-polarised) on 16 vCPUs, summing to 18 min.", "r²SCAN+U single point (100 atoms, 100 k-points, spin-polarised): 26 min on 32 vCPUs (Intel Xeon).", "r²SCAN+U search for the lowest filling of the orbitals (50 atoms, 9 k-points, spin-polarised, light settings): 3.9 min on 4 vCPUs (Intel Xeon).", "r²SCAN+U search for the lowest filling of the orbitals (100 atoms, 4 k-points, spin-polarised, light settings): 1.7 min on 16 vCPUs (AMD EPYC).", "r²SCAN+U relaxation (50 atoms, 25 k-points, spin-polarised, 6 steps): 41 s on 16 vCPUs (AMD EPYC).", "r²SCAN+U single point with band energies, 3 runs (100 atoms, 100 k-points, spin-polarised): from 8.2 min (bands at 48 k-points) to 16 min (bands at 44 k-points) on 32 vCPUs, summing to 35 min.", "r²SCAN+U single point with band energies (100 atoms, 6 k-points, bands at 13 k-points, spin-polarised): 2.0 min on 16 vCPUs (AMD EPYC).", "r²SCAN+U+SOC single point with band energies (100 atoms, 6 k-points, bands at 13 k-points): 5.2 min on 16 vCPUs (AMD EPYC).", "Together these used 40 vCPU-hours."]}}